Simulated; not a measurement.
{"formula": "C2H12FFeN6O8S2", "space_group": "C2/c", "property": "magnetic ground state among collinear orders", "method": {"name": "r²SCAN+rVV10", "program": "dft", "known_error": "On insulators without a U in our tests, it told rightly whether a magnet has a net moment or is an antiferromagnet in 124 of 135, missed measured ordered moments by 0.4 μB on average, and gave an order to 9 of 22 that really have none. Its competing phases and elements may have used any of our builds. Put on one zero, their energies agreed within 0.13 meV per atom in nine of ten, but about one magnetic run in fifty ended in another state."}, "notes": ["The moments are spins alone, and a site's is that within a sphere whose radius is about 0.4 of its atom's shortest bond.", "A label such as O1 counts that element's sites, in the structure's order.", "Without a U, the gap in r²SCAN+rVV10 of a compound with moments on an open d shell can be several times too narrow."], "caution": "Some of these results are doubtful; see the notes after them.", "values": {"magnetic_order": "antiferromagnetic", "kind_of_order_is_decided_in_this_method": true, "net_moment_μB_per_formula_unit": 0.0, "site_moments_μB": {"Fe": [3.94, -3.94], "O1": [0.07, -0.07], "O2": [0.08, -0.08]}, "list_of_orders": [{"order": "the ground state's order (spins opposed in all of the Fe–Fe pairs at 3.52 Å and none at 9.58 Å)", "energy_meV_per_magnetic_atom": -51}, {"order": "spins opposed in all of the Fe–Fe pairs at 3.52 Å and all at 9.58 Å", "energy_meV_per_magnetic_atom": -51}, {"order": "spins opposed in half of the Fe–Fe pairs at 3.52 Å and all at 9.58 Å", "energy_meV_per_magnetic_atom": -26}, {"order": "spins opposed in half of the Fe–Fe pairs at 3.52 Å and none at 9.58 Å", "energy_meV_per_magnetic_atom": -26}, {"order": "parallel spins", "energy_meV_per_magnetic_atom": 0}]}, "structure": {"cell": {"a": 10.88, "b": 15.784, "c": 7.032, "beta": 97.59}, "sites": [["Fe", "4a", 0, 0, 0], ["C", "8f", 0.0811, 0.3273, 0.0557], ["O", "8f", 0.123, 0.0873, 0.1152], ["O", "8f", 0.1334, 0.0813, 0.4611], ["O", "8f", 0.2077, 0.4879, 0.6971], ["O", "8f", 0.2199, 0.3347, 0.6834], ["N", "8f", 0.0187, 0.2563, 0.0059], ["N", "8f", 0.0341, 0.4015, 0.9929], ["N", "8f", 0.1896, 0.3247, 0.1666], ["H", "8f", 0.0452, 0.4036, 0.5992], ["H", "8f", 0.0673, 0.2611, 0.5666], ["H", "8f", 0.0522, 0.1988, 0.0507], ["H", "8f", 0.0873, 0.4538, 0.0197], ["H", "8f", 0.2223, 0.2688, 0.2244], ["H", "8f", 0.2325, 0.3798, 0.2086], ["S", "8f", 0.2114, 0.0856, 0.2998], ["F", "4e", 0, 0.9479, 0.25]], "relaxed_in": "r²SCAN+rVV10", "starting_structure": "a measured one from the Crystallography Open Database"}, "ground_state": {"method": "r²SCAN+rVV10", "program": "dft", "energy_above_hull_meV_per_atom": 30}, "notes_on_the_results": {"notes": ["By their coarse meshes of k-points, the list's energies can be several meV off.", "Spins are opposed in all of the Fe–Fe pairs at 3.52 Å. The spins form alternating (001) layers, 3.5 Å apart.", "This is the lowest state found from seven collinear starts. The list's distances and energies, per Fe, are from rougher runs with fewer k-points, on the structure relaxed from parallel spins. With the two compared states relaxed and with the full k-points, this state lies 53 meV per Fe below parallel spins. The list leaves out further states, from 0.0 up."]}}